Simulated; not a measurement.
{"formula": "Ca3Al2As4", "space_group": "C2/c", "property": "point defect", "of": {"defect": "As on Al's site"}, "method": {"name": "r²SCAN supercell at one k-point, searched from several starting structures in PBEsol, corrected for its size, and set against HSE06's band edges", "program": "VASP 6.6.1, with our DFT code for the band edges and the permittivity, and pydefect 0.10.1 for the correction", "known_error": "This sort of defect wasn't checked systematically, but donors' levels deeper than 0.1 eV were 0.4 eV from measured ones on average, and anion vacancies' 0.6 eV; formation energies were 0.5 eV off for Schottky and Frenkel pairs, nearly all in halides, and a like calculation of neutral oxygen vacancies was 0.8 eV off."}, "notes": ["Charges from +2 to −2 were calculated, in a supercell of 54 atoms whose images lie 10.1 Å apart. There, at one mean-value k-point, away from Γ, VASP relaxed 18 defect structures with PBEsol, and then, with r²SCAN, the best at each charge that the defect held. A relaxation stops, often at its first step in the second functional, once it is predicted to gain under 4 meV more in the first or 8 meV in the second, and that gain is counted. One that runs out of steps may have up to 50 meV left. The size correction (after Kumagai and Oba) uses a static permittivity of 14 to 24 by axis.", "The remaining notes are on the crystal's structure and ground state.", "The gap in r²SCAN is typically 20 to 30% too narrow, by our tests."], "caution": "Some of these results are doubtful; see the notes after them.", "values": {"host_band_gap_eV": 1.73, "stable_charges": [2, 1, 0, -2], "further_charges_may_be_stable": true, "transition_levels": [{"charges": "+2/+1", "above_valence_band_eV": 0.06, "below_conduction_band_eV": 1.67}, {"charges": "+1/0", "above_valence_band_eV": 0.27, "below_conduction_band_eV": 1.46}, {"charges": "0/-2", "above_valence_band_eV": 1.08, "below_conduction_band_eV": 0.65}], "formation_energy_with_fermi_level_at_valence_band_top_eV": {"+2": 0.86, "+1": 0.92, "0": 1.19, "-1": 2.29, "-2": 3.35}, "formation_energy_with_fermi_level_in_mid_gap_eV": 1.19, "growth_for_these_energies": {"favours_the_defect": "most", "chemical_potentials_from_elements_at_0_K_eV": {"As": -0.06, "Al": -1.26}, "in_equilibrium_with": ["solid CaAs₃ from the Materials Project", "solid Ca₅Al₂As₆ (structure by analogy)"]}, "opposite_growth": {"chemical_potentials_from_elements_at_0_K_eV": {"As": -1.46, "Al": 0.0}, "in_equilibrium_with": ["elemental Al", "solid Ca₃AlAs₃ from the Materials Project"], "adds_to_formation_energy_eV": 2.66}, "unpaired_electrons": {"+2": 0, "+1": 1, "0": 0, "-2": 0}, "capture_of_a_carrier": {"charge_before": -2, "captures": "hole", "zero_phonon_line_eV": 1.06, "relaxation_energy_eV": 0.46, "mean_phonon_energy_meV": 21, "huang_rhys_factor": 22.0, "classical_barrier_to_nonradiative_capture_eV": 0.19, "emission_peak_if_radiative_eV": 0.6, "emission_width_at_300_K_eV": 0.37}}, "structure": {"cell": {"a": 12.982, "b": 10.108, "c": 6.636, "beta": 90.79}, "sites": [["Ca", "4e", 0, 0.0988, 0.25], ["Ca", "8f", 0.1214, 0.372, 0.9758], ["Al", "8f", 0.2038, 0.1241, 0.5891], ["As", "8f", 0.1115, 0.3294, 0.4763], ["As", "8f", 0.1544, 0.088, 0.9381]], "relaxed_in": "r²SCAN", "starting_structure": "a calculated one from the Materials Project"}, "ground_state": {"method": "r²SCAN", "program": "our DFT code", "energy_above_hull_meV_per_atom": 0, "magnetic_order": "none"}, "notes_on_the_results": {"notes": ["Aligned by the mean electrostatic potential, HSE06's valence-band top lies 0.18 eV below r²SCAN's, and its conduction-band bottom 0.11 eV above r²SCAN's, whose gap is 1.44 eV with the supercell's settings. Unless it is said below, a deep level stays put while those edges move, so its depth changes by that edge's shift.", "The level (0/−2) takes more than one electron at once, but there the charge −1 lies 0.02 eV higher, so near that a negative U isn't shown.", "At a charge of +2, it has 4 As at 2.42 to 2.48 Å, where Al had 4 As at 2.44 to 2.51 Å. At a charge of +1, with one unpaired electron and 70% of the atoms' spin on five As, it has 4 As at 2.45 to 2.59 Å, where Al had 4 As at 2.44 to 2.51 Å. At a charge of 0, it has 4 As at 2.47 to 2.72 Å, where Al had 4 As at 2.44 to 2.51 Å. At a charge of −2, it has 3 As at 2.46 to 2.87 Å and 2 Ca at 2.89 to 2.99 Å, where Al had 4 As at 2.44 to 2.51 Å (of which 1 As is now 3.39 Å away), and lies 0.6 Å off the site.", "At a charge of −2 the defect can capture a hole from the valence-band top, which frees 1.06 eV. The atoms then move, by 3.6 amu^½ Å in mass-weighted distance, and give 0.46 eV to phonons, so the emission peaks at 0.60 eV. Of that relaxation, 0.10 eV is the correction for the cell's size, mostly for the ions' polarisation beyond it. The motion and its forces are only those within the cell. By the forces that set off that motion, the phonons' mean energy is 21 meV, and so the Huang–Rhys factor is 22. That makes the band 0.23 eV wide at half its height in the cold, and 0.37 eV at 300 K. The two states' parabolas cross 0.19 eV up, which is the classical barrier to capture without light. Any error in HSE06's gap passes into these energies. This capture is at the level (−1/−2), 1.06 eV above the valence-band top and 0.67 eV below the conduction-band bottom. That isn't among the levels above, since the state at a charge of −1 misses being stable by 0.02 eV where it comes nearest. In that state, with one unpaired electron and 52% of the atoms' spin on two As, it has 3 As at 2.44 to 2.82 Å, where Al had 4 As at 2.44 to 2.51 Å (of which 1 As is now 3.04 Å away), and lies 0.4 Å off the site. Stiff modes rule the phonons' mean energy, so the Huang–Rhys factor is a lower bound. In our tests in GaN, this method's emission peaks were 0.15 to 0.9 eV too low.", "That near the valence-band top, and at so high a charge, (+2/+1) may not lie in the gap at all, given the error of the correction for the cell's size.", "With the Fermi level less than 0.05 eV below the conduction-band bottom its energy is below zero, so it would form until it had pushed the Fermi level back.", "The level (+2/+1) lies inside r²SCAN's own valence band, and would leave the gap if it moved with that edge to HSE06's. The charge +1 is stable by only 0.11 eV, which is within this method's error, so it may not be stable at all. Only the nearest neighbours are listed, so longer bonds may be left out.", "Another form of this crystal is 4 meV per atom lower, so this one may be unstable to a distortion that this supercell can't hold."]}, "run_times": {"this_property": ["Our DFT code, r²SCAN single point (18 atoms, 24 k-points): 9 s on 4 vCPUs (AMD EPYC).", "Our DFT code, HSE06 single point with band energies (18 atoms, 36 k-points, bands at 1 k-point): 2.3 min on 32 vCPUs (AMD EPYC).", "Our DFT code, r²SCAN single point with band energies (18 atoms, 50 k-points, bands at 4 k-points): 15 s on 4 vCPUs (AMD EPYC).", "Our DFT code, r²SCAN DFPT Γ-point phonons, permittivity and Born charges with their ground state (18 atoms, 54 k-points, further k-points of its own for the field's response): 3.0 min on 16 vCPUs (AMD EPYC).", "pydefect, finite-size charge corrections, 19 runs: 2 to 3 s each on 4 vCPUs, summing to 39 s.", "Its runs, timed or not, include those on the perfect crystal, and any on an element, but not those behind its hull of competing phases."]}}